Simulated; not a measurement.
{"formula": "BaLa2ZnS5", "space_group": "I4/mcm", "property": "doping limits", "method": {"name": "r²SCAN supercells of the charged native defects, at one k-point, corrected for their size, and set against HSE06's band edges", "program": "VASP 6.6.1, with our DFT code for the band edges and the permittivity, and pydefect 0.10.1 for the correction", "known_error": "Where two crystals' limits differed by 0.75 eV or more, the one with the lower value had reached the higher measured carrier density in 26 of 26 p-type pairs, mostly against three oxides, and 36 of 47 n-type ones, and in wide gaps the limits can be too hopeful by 0.7 eV or more."}, "notes": ["The limits are from vacancies of Ba, La, Zn and S; interstitial Ba, La, Zn and S; the antisites S on Ba, S on La, S on Zn, Ba on S, La on S, La on Ba, La on Zn, Zn on S, Ba on La and Zn on La. Net charges are in brackets, with any spin. With its electrons paired, each is taken at its usual charges, or, if it has none, at growing charges of both signs, up to one that is too great for it, and beyond 4 only as far as its ions' full charges lead. Unpaired electrons are tried where one of those states has a level for them. A listed state needn't be the defect's stable one anywhere in the gap, and at a high charge may include carriers that the host traps beside it. The supercell has 72 atoms, and its images lie 11.3 Å apart. There, at one mean-value k-point, away from Γ, VASP relaxed 110 defect structures with PBEsol, and then, with r²SCAN, each defect's best at each charge that it held. A relaxation stops, often at its first step in the second functional, once it is predicted to gain under 4 meV more in the first or 8 meV in the second, and that gain is counted. One that runs out of steps may have up to 50 meV left. The size correction (after Kumagai and Oba) uses a static permittivity of 20 to 22 by axis.", "A limit is the Fermi level at which the first of these native defects costs nothing, and says nothing of whether a dopant dissolves or is shallow.", "The remaining notes are on the crystal's structure and ground state.", "The gap in r²SCAN is typically 20 to 30% too narrow, by our tests."], "structure": {"cell": {"a": 8.009, "c": 13.671}, "sites": [["Ba", "4a", 0, 0, 0.25], ["La", "8h", 0.1632, 0.6632, 0], ["Zn", "4b", 0, 0.5, 0.25], ["S", "4c", 0, 0, 0], ["S", "16l", 0.1495, 0.6495, 0.3633]], "relaxed_in": "r²SCAN", "starting_structure": "a measured one from the Crystallography Open Database"}, "values": {"host_band_gap_eV": 2.33, "p_type_limit_above_valence_band_eV": 0.37, "n_type_limit_below_conduction_band_eV": -0.05, "growth_for_these_limits": "the best for each doping"}, "ground_state": {"method": "r²SCAN", "program": "our DFT code", "energy_above_hull_meV_per_atom": 0, "magnetic_order": "none"}, "notes_on_the_results": {"notes": ["Aligned by the mean electrostatic potential, HSE06's valence-band top lies 0.36 eV below r²SCAN's, and its conduction-band bottom 0.13 eV above r²SCAN's, whose gap is 1.84 eV with the supercell's settings. The chemical potentials are bounded by the crystal's competing phases, calculated in our DFT code with r²SCAN at 0 K. Any lower form of its own formula is ignored.", "p-type limit: 0.37 eV, counted from the valence-band top into the gap. With the Fermi level there, the S vacancy (2+) costs nothing. This is in the growth that favours p-type doping most, with chemical potentials, counted from the elements at 0 K, of −4.76 eV for Ba, −6.18 eV for La, −1.83 eV for Zn and −0.13 eV for S, in equilibrium with solid ZnS from the Materials Project, solid LaS₂ from the Materials Project and solid Ba₂ZnS₃ from the Materials Project.", "In that growth, with the Fermi level at the valence-band top, the formation energies, in the order in which the donors would pin it, are −0.74 eV for the S vacancy (2+), −0.01 eV for La on Ba (+), 0.63 eV for interstitial Zn (2+), 1.27 eV for Zn on S (4+), 1.70 eV for La on S (5+), 1.74 eV for Ba on S (4+), 1.27 eV for S on Zn (2+), 2.36 eV for Zn on S (3+, spin 1/2), 3.33 eV for La on S (4+, spin 1/2), 3.10 eV for interstitial La (3+), 2.21 eV for Zn on S (2+), 3.45 eV for Ba on S (3+, spin 1/2), 1.39 eV for S on La (+), 1.42 eV for the S vacancy (+, spin 1/2), 1.65 eV for S on Zn (+, spin 1/2), 5.16 eV for La on S (3+), 3.78 eV for interstitial Ba (2+), 2.35 eV for La on Zn (+), 4.88 eV for interstitial La (2+, spin 1/2), 5.26 eV for Ba on S (2+), 2.81 eV for interstitial Zn (+, spin 1/2), 6.78 eV for La on S (2+, spin 1/2), 4.32 eV for Zn on S (+, spin 1/2) and 9.20 eV for La on S (+). Where a defect costs more at a greater charge, by these energies it never takes that charge with the Fermi level in the gap. Around the S vacancy (2+), its 4 nearest La (at first 3.00 Å away) move about 0.2 Å outwards, its 2 nearest Ba (at first 3.42 Å away) move about 0.15 Å outwards, and its 8 nearest S (at first 3.58 Å away) move about 0.2 Å inwards.", "n-type limit: −0.05 eV, counted from the conduction-band bottom into the gap, and so inside the band. Only with the Fermi level there would the Zn vacancy (2−) cost nothing. By HSE06's edges that is too near the edge to tell whether n-type doping is hindered. This is in the growth that favours n-type doping most, with chemical potentials, counted from the elements at 0 K, of −2.95 eV for Ba, −3.22 eV for La, 0.00 eV for Zn and −2.05 eV for S, in equilibrium with elemental Zn, solid BaLa₂S₄ (structure by analogy) and solid La₂S₃ from the Materials Project.", "In that growth, with the Fermi level at the conduction-band bottom, the formation energies, in the order in which the acceptors would pin it, are 0.10 eV for the Zn vacancy (2−), 0.56 eV for the La vacancy (3−), 0.22 eV for Ba on La (−), 0.87 eV for the Ba vacancy (2−), 4.22 eV for S on La (5−), 3.97 eV for S on Ba (4−), 4.05 eV for S on La (4−, spin 1/2), 3.51 eV for S on La (3−), 2.61 eV for the La vacancy (2−, spin 1/2), 4.11 eV for S on Ba (3−, spin 1/2), 2.80 eV for Zn on S (2−), 1.41 eV for Zn on La (−), 3.03 eV for interstitial S (2−), 3.77 eV for S on Ba (2−), 2.33 eV for the Zn vacancy (−, spin 1/2), 4.76 eV for S on La (2−, spin 1/2), 2.67 eV for Zn on S (−, spin 1/2), 3.34 eV for interstitial S (−, spin 1/2), 5.09 eV for S on Ba (−, spin 1/2) and 5.12 eV for S on La (−). Where a defect costs more at a greater charge, by these energies it never takes that charge with the Fermi level in the gap. Around the Zn vacancy (2−), its 4 nearest S (at first 2.29 Å away) move about 0.05 Å outwards.", "S on Ba (2+), S on Ba (+), S on La (3+), S on La (2+), S on Zn (4+), S on Zn (3+) and La on Zn (2+) are left out, since each doesn't hold that charge here, and takes electrons from the valence band or from distant atoms. The S vacancy (2−), the S vacancy (−), Ba on S (2−), Ba on S (−), La on S (−), Zn on S (4−) and Zn on S (3−) are left out, since each doesn't hold that charge here, and gives electrons to the conduction band or to distant atoms. Whether a defect holds a charge was tested only in PBEsol or r²SCAN, so a state that is left out might be held with the Fermi level between r²SCAN's band edge and HSE06's. The n-type limit lies beyond r²SCAN's own band edge, so such a state could pin the Fermi level sooner. A hole or an electron in a wide orbital that is made of a band's own states is taken to move with that band's edge from r²SCAN to HSE06. The formation energies above include that change, which is 0.36 eV for the La vacancy (2−, spin 1/2) and 0.36 eV for the Zn vacancy (−, spin 1/2)."]}, "run_times": {"this_property": ["Our DFT code, r²SCAN single point (18 atoms, 3×3×3 k-mesh): 11 s on 4 vCPUs (AMD EPYC).", "Our DFT code, HSE06 single point with band energies (18 atoms, 3×3×3 k-mesh, bands at 1 k-point): 1.8 min on 16 vCPUs (AMD EPYC).", "Our DFT code, r²SCAN single point with band energies (18 atoms, 75 k-points, bands at 4 k-points): 19 s on 4 vCPUs (AMD EPYC).", "Our DFT code, r²SCAN DFPT Γ-point phonons, permittivity and Born charges with their ground state (18 atoms, 32 k-points, further k-points of its own for the field's response): 43 s on 16 vCPUs (AMD EPYC).", "pydefect, finite-size charge corrections, 154 runs: 2 to 5 s each on 4 vCPUs, summing to 8.3 min.", "Its runs, timed or not, include those on the perfect crystal, and any on an element, but not those behind its hull of competing phases."]}}